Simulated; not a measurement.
{"formula": "C23H12OS2", "space_group": "C2", "property": "band gap", "method": {"name": "HSE06, without phonons or spin–orbit coupling, but for the values that name the coupling", "program": "dft", "known_error": ""}, "notes": ["HSE06's band edges were sought on its k-mesh, at points where the ground state's bands lie at or near their edges, and where its own levels pointed to a narrower gap. So a place that symmetry doesn't fix is usually taken from those bands, and is only rough.", "Coordinates of k are in the reciprocal axes of the conventional cell."], "structure": {"cell": {"a": 39.866, "b": 3.807, "c": 10.13, "beta": 90.46}, "sites": [["C", "4c", 0.0139, 0.0092, 0.2709], ["C", "4c", 0.0325, 0.9824, 0.1579], ["C", "4c", 0.0639, 0.824, 0.1792], ["C", "4c", 0.0639, 0.4629, 0.8215], ["C", "4c", 0.0662, 0.5216, 0.6845], ["C", "4c", 0.0698, 0.7279, 0.3097], ["C", "4c", 0.0892, 0.3042, 0.8935], ["C", "4c", 0.0951, 0.4216, 0.6195], ["C", "4c", 0.0988, 0.5604, 0.3632], ["C", "4c", 0.1075, 0.4433, 0.4862], ["C", "4c", 0.1188, 0.1932, 0.8305], ["C", "4c", 0.1211, 0.2574, 0.6946], ["C", "4c", 0.1288, 0.4779, 0.2769], ["C", "4c", 0.142, 0.2845, 0.4849], ["C", "4c", 0.1465, 0.025, 0.8917], ["C", "4c", 0.1495, 0.1667, 0.6177], ["C", "4c", 0.1555, 0.3055, 0.3614], ["C", "4c", 0.1741, 0.9335, 0.8176], ["C", "4c", 0.1761, 0, 0.681], ["C", "4c", 0.1873, 0.2115, 0.3073], ["C", "4c", 0.1984, 0.2605, 0.1789], ["C", "4c", 0.2316, 0.1485, 0.1598], ["C", "4c", 0.2462, 0.0141, 0.272], ["H", "4c", 0.0106, 0.1234, 0.7162], ["H", "4c", 0.024, 0.0786, 0.0627], ["H", "4c", 0.0413, 0.5503, 0.8715], ["H", "4c", 0.0455, 0.647, 0.6337], ["H", "4c", 0.0822, 0.7766, 0.1036], ["H", "4c", 0.0868, 0.2683, 0.999], ["H", "4c", 0.1457, 0.9653, 0.9962], ["H", "4c", 0.1828, 0.3782, 0.1035], ["H", "4c", 0.195, 0.8024, 0.8658], ["H", "4c", 0.1982, 0.9161, 0.6287], ["H", "4c", 0.229, 0.404, 0.7151], ["H", "4c", 0.2445, 0.1657, 0.0662], ["O", "4c", 0.1309, 0.5392, 0.1598], ["S", "4c", 0.0351, 0.8412, 0.4035], ["S", "4c", 0.2192, 0.0234, 0.4015]], "relaxed_in": "r²SCAN+rVV10", "starting_structure": "a measured one from the Crystallography Open Database"}, "values": {"band_gap_eV": 1.29, "gap_type": "indirect", "valence_top_at": "near k = (0.26, 0.26, 0.49)", "conduction_bottom_at": "zone-boundary point k = (0.5, 0.5, −0.5)", "least_direct_gap_eV": 1.33, "least_direct_gap_at": "zone-boundary point k = (0.5, 0.5, −0.5)", "band_gap_with_spin_orbit_eV": 1.29}, "ground_state": {"method": "r²SCAN+rVV10", "program": "dft", "energy_above_hull_meV_per_atom": 226, "band_gap_eV": 0.77, "magnetic_order": "none"}, "notes_on_the_results": {"notes": ["Spin–orbit coupling doesn't change the gap in r²SCAN on this structure, and so is taken not to change HSE06's.", "The remaining notes are on the crystal's structure and ground state.", "Its volume ends 6% smaller than in the measured structure from which it began. The calculation leaves out thermal and zero-point expansion."]}, "run_times": {"this_property": ["HSE06 single point with band energies (76 atoms, 10 k-points, bands at 5 k-points): 2.5 min on 32 vCPUs (Intel Xeon).", "r²SCAN single point, 2 runs (76 atoms): 27 s (24 k-points) and 75 s (75 k-points) on 16 vCPUs (Intel Xeon).", "r²SCAN single point with band energies, 2 runs (76 atoms, 45 k-points): 49 s (bands at 39 k-points) and 95 s (bands at 100 k-points) on 16 vCPUs (Intel Xeon).", "r²SCAN+SOC single point with band energies (76 atoms, 40 k-points, with a search for the band edges over many further k-points): 8.0 min on 16 vCPUs (Intel Xeon).", "Together these used 4.5 vCPU-hours.", "Of these, the runs added for a study of the band edges with spin–orbit coupling (methods run: r²SCAN, r²SCAN+SOC) used 3.2 vCPU-hours.", "A calculation may also rest on runs that weren't added for it."]}}